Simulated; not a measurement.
{"formula": "Tb4Mg3Co2", "space_group": "P2/m", "property": "magnetic moments under pressure", "method": {"name": "r²SCAN, from cells of slightly less and more volume with the shape and atoms relaxed, at 0 K", "program": "our DFT code", "known_error": "In our tests of r²SCAN on three strongly magnetic metals, the net moment's fall with pressure was within 12% of the measured one in two of them, but three times too small in YFe₂, and in 29 crystals whose d ln m/d ln V was 1 or more, another meta-GGA found no magnetic order in half, and typically differed by a factor of two in the rest; none of those tests used our PAW files with 4f in the core."}, "notes": ["The remaining notes are on the crystal's structure and ground state.", "Tb is calculated as trivalent, with its 4f electrons held in the core, so their moment and levels are left out. Its PAW file is pslibrary's, regenerated with an added f projector that was set by agreement with VASP.", "r²SCAN puts the magnetic metals Cr, Fe and Co too low in energy beside many of their compounds, so one that has been made can seem unstable, most of all where that element is among its competing phases.", "r²SCAN can give a metal moments that are too large, or that the real one lacks, and can choose the wrong order."], "values": {"log_moment_slope_with_log_volume": 1.12, "hydrostatic_bulk_modulus_GPa": 46.1}, "structure": {"cell": {"a": 7.619, "b": 3.606, "c": 8.374, "beta": 109.37}, "sites": [["Tb", "2m", 0.0943, 0, 0.7225], ["Tb", "2m", 0.3944, 0, 0.1784], ["Mg", "1b", 0, 0.5, 0], ["Mg", "2n", 0.2945, 0.5, 0.4998], ["Co", "2n", 0.3533, 0.5, 0.898]], "relaxed_in": "r²SCAN", "starting_structure": "a calculated one from the Materials Project"}, "ground_state": {"method": "r²SCAN", "program": "our DFT code", "energy_above_hull_meV_per_atom": 3, "magnetic_order_without_4f_moments": "antiferromagnetic"}, "notes_on_the_results": {"notes": ["With 2% less and more volume (steps of 0.02 in ln V), and the shape and atoms relaxed, in the same magnetic order, the pressure changes by +0.96 and −0.89 GPa, which is a bulk modulus of 46.1 GPa. Each 1% of volume changes a by 0.34%, b by 0.26% and c by 0.42%, and the angles too.", "The integral of the spin density's size, which is 0.45 μB per atom, changes by −2.30% when squeezed and by +2.16% when stretched, so d ln m/d ln V is 1.12."]}, "run_times": {"this_property": ["Our DFT code, r²SCAN relaxation in a fixed cell, 9 runs (18 atoms, 216 k-points, spin-polarised): from 64 s (1 step) to 1.9 min (3 steps) on 16 vCPUs (AMD EPYC), summing to 13 min."]}}